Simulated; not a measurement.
{"formula": "Sc3Ni2Sn4", "space_group": "C2/m", "property": "relaxed structure and formation energy", "method": {"name": "r²SCAN", "program": "dft", "known_error": "On alloys and other crystals with few anions or none in our tests, it missed measured formation enthalpies by 0.05 eV per atom and volumes by 1.5% on average. Its competing phases and elements may have used any of our builds. Put on one zero, their energies agreed within 0.13 meV per atom in nine of ten, but about one magnetic run in fifty ended in another state."}, "notes": ["The values with spin–orbit coupling rest on a further run, with no atom moved. All the others leave it out.", "The hull is built from a list of measured and predicted phases of these elements, in the same method. Most of those were relaxed by a learned potential and then loosely by DFT, which in a few left the potential's cell as it was.", "In our tests the cohesive energies of 22 transition metals missed by 0.4 eV per atom on average, and a compound carries its elements' errors in proportion.", "The states at the Fermi level are averaged over about 0.1 eV.", "A label such as Sc1 counts that element's sites, in the structure's order.", "The formation energy is relative to hcp Sc (ferromagnetic in r²SCAN, unlike the real metal; the moments lower that metal by about 40 meV per Sc atom), ferromagnetic fcc Ni and grey Sn.", "Our list of phases has no other structure of this formula, so none was compared.", "r²SCAN puts grey tin, the reference for Sn, about 0.1 eV per atom too far below white tin, the metal (against the real difference in Mehl et al., arXiv:2010.07168). So a metal's formation energy can be about 0.1 eV too high for each Sn atom, as our fit to measured intermetallics also finds, with a wide scatter. That changes its energy above the hull only where elemental Sn is a competing phase."], "structure": {"cell": {"a": 10.972, "b": 4.237, "c": 8.202, "beta": 106}, "sites": [["Sc", "2a", 0, 0, 0], ["Sc", "4i", 0.3655, 0, 0.3186], ["Ni", "4i", 0.2925, 0, 0.6025], ["Sn", "4i", 0.0774, 0, 0.378], ["Sn", "4i", 0.302, 0, 0.9162]], "relaxed_in": "r²SCAN", "before_relaxation": {"source": "a guess, made by putting other elements into a known structure and scaling its cell", "space_group": "C2/m", "cell": {"a": 10.857, "b": 4.261, "c": 8.209, "beta": 107.79}, "sites": [["Sc", "2a", 0, 0, 0], ["Sc", "4i", 0.3763, 0, 0.3078], ["Ni", "4i", 0.3102, 0, 0.6305], ["Sn", "4i", 0.0981, 0, 0.4007], ["Sn", "4i", 0.2901, 0, 0.9193]]}}, "values": {"formation_energy_eV_per_atom": -0.549, "energy_above_hull_meV_per_atom": 40, "cohesive_energy_eV_per_atom": 4.37, "band_gap_eV": 0.0, "states_at_fermi_level_per_eV_per_atom": 0.51, "unenhanced_sommerfeld_coefficient_mJ_per_K2_per_mol_of_atoms": 1.21, "density_g_per_cm3": 6.59, "volume_Å3_per_atom": 20.36, "magnetic_order": "none", "formation_energy_with_spin_orbit_eV_per_atom": -0.549, "band_gap_with_spin_orbit_eV": 0.0, "states_at_fermi_level_with_spin_orbit_per_eV_per_atom": 0.51, "dimensions_of_bonding": 3, "is_polar": false, "nearest_neighbours_Å": {"Ni–Sn": 2.54, "Sc–Ni": 2.66, "Sc–Sn": 2.98}, "neighbours": {"Sc1": "8 Sn (6 at 2.98 and 2 at 3.56 Å)", "Sc2": "3 Ni (1 at 2.66 and 2 at 2.92 Å), 8 Sn at 3.08 to 3.33 Å and 1 Sc at 3.57 Å", "Ni": "4 Sn (2 at 2.54, 1 at 2.55 and 1 at 2.56 Å), 3 Sc (1 at 2.66 and 2 at 2.92 Å) and 2 Ni at 2.71 Å", "Sn1": "3 Ni (2 at 2.54 and 1 at 2.56 Å), 1 Sn at 2.96 Å and 6 Sc at 2.98 to 3.33 Å", "Sn2": "1 Ni at 2.55 Å, 2 Sn at 2.92 Å and 6 Sc (5 at 2.98 to 3.18 and 1 at 3.56 Å)"}, "lowest_mixture_of_other_formulas": [{"formula": "ScNiSn", "space_group": "Pnma", "share_of_atoms": 0.667, "formation_energy_eV_per_atom": -0.647, "structure_is_from": "the Materials Project"}, {"formula": "ScSn2", "space_group": "I4_1/amd", "share_of_atoms": 0.333, "formation_energy_eV_per_atom": -0.473, "structure_is_from": "the Materials Project"}], "energy_above_that_mixture_meV_per_atom": 40}, "notes_on_the_results": {"notes": ["DFT reaches this structure both by itself and after a learned potential has taken the relaxation's first steps. No distortion of lower symmetry was looked for, except any that an order of spins or orbitals brings, so the crystal may be unstable against one.", "No lower state came from starting with parallel or opposed spins."]}, "run_times": {"relaxation_and_ground_state": ["The learned potential PET-OMat, first guess at the structure, which DFT may not use (9 atoms): 7 s on 4 vCPUs (AMD EPYC).", "r²SCAN single point, 6 runs (9 atoms): from 11 s to 17 s (both of those: 60 k-points, spin-polarised) on 4 vCPUs (AMD EPYC), summing to 82 s.", "r²SCAN single point, 9 runs: from 8 s (9 atoms, 200 k-points, spin-polarised, light settings) to 31 s (18 atoms, 120 k-points, spin-polarised, light settings) on 16 vCPUs, summing to 2.3 min.", "r²SCAN relaxation, 2 runs (9 atoms, 6 steps): 10 s (100 k-points) and 17 s (240 k-points) on 16 vCPUs (AMD EPYC).", "r²SCAN single point with band energies (9 atoms, 240 k-points, bands at 369 k-points): 13 s on 16 vCPUs (AMD EPYC).", "r²SCAN single point with density of states (9 atoms, 128 k-points, 1,024-point k-mesh for the density of states): 11 s on 16 vCPUs (AMD EPYC).", "r²SCAN+SOC single point with density of states (9 atoms, 128 k-points, 1,024-point k-mesh for the density of states): 46 s on 16 vCPUs (AMD EPYC).", "Together these used 69 vCPU-minutes."]}}